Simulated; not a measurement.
{"formula": "MgCo2B2", "space_group": "I4/mmm", "property": "surface energy and work function", "of": {"face": "(0 0 1)", "termination": "half a plane of Mg, with B at 0.97 Å beneath it as cut"}, "method": {"name": "r²SCAN on a slab", "program": "dft", "known_error": "In our r²SCAN tests, work functions were 0.2 eV too low on average and up to 0.7 (37 faces of 16 crystals), and five elements' mean surface energies within 21% of measurement; compounds' are untested."}, "notes": ["The slab has no spin, so any moment that Co would take up at the face is left out.", "The surface stress is rough: in our test on one face of a metal, it went from 0.8 to 1.9 N/m with the mesh and the thickness.", "The cut leaves half of one plane on each side, and a face that ends in a whole plane can have very different values.", "The cut breaks 33.9 Mg–B (2.62 Å), 33.9 Mg–Co (2.67 Å) and 8.5 B–B (1.94 Å) bonds per nm², for the two new faces together.", "The slab is bare and stoichiometric. A learned potential (PET-OMat) chose its cut and starting positions, from which r²SCAN relaxed it. A reconstruction may have been missed, and no other thickness was tried.", "The remaining notes are on the crystal's structure and ground state.", "r²SCAN puts the magnetic metals Cr, Fe and Co too low in energy beside many of their compounds, so one that has been made can seem unstable, most of all where that element is among its competing phases."], "values": {"surface_energy_J_per_m2": 2.02, "work_function_eV": 2.42, "tensile_surface_stress_averaged_over_directions_N_per_m": -2.2, "outer_atoms_move_out_from_slab_middle_A": {"Mg": -0.21}}, "structure": {"cell": {"a": 3.435, "c": 8.158}, "sites": [["Mg", "2a", 0, 0, 0], ["Co", "4d", 0, 0.5, 0.25], ["B", "4e", 0, 0, 0.3811]], "relaxed_in": "r²SCAN", "starting_structure": "a calculated one from the Open Quantum Materials Database", "slab": {"atoms": 40, "thickness_A": 16.3, "surface_cell": {"a": 4.86, "b": 4.86, "gamma": 90.0}}}, "ground_state": {"method": "r²SCAN", "program": "dft", "energy_above_hull_meV_per_atom": 13, "magnetic_order": "none"}, "notes_on_the_results": {"notes": ["Another cut of this face gives 1.81 J/m², as the mean of its two sides."]}, "run_times": {"this_property": ["The learned potential PET-OMat, first guess at the structure, which DFT may not use (5 atoms): 13 s on 4 vCPUs (AMD EPYC).", "The learned potential PET-OMat, screening and relaxations of candidate slabs, 3 runs (at most 112 atoms): from 36 s (1 face) to 2.5 min (12 faces) on 16 vCPUs, summing to 3.7 min.", "r²SCAN relaxation in a fixed cell, 5 runs (cell with vacuum, 5 steps): from 13 s (20 atoms, 121 k-points) to 54 s (25 atoms, 121 k-points) on 16 vCPUs, summing to 2.7 min.", "r²SCAN single point, 7 runs: from 20 s (40 atoms, 144 k-points, cell with vacuum) to 71 s (50 atoms, 96 k-points, cell with vacuum) on 16 vCPUs, summing to 4.0 min.", "r²SCAN single point, 3 runs (5 atoms): from 10 s (16×16×16 k-mesh) to 41 s (3,968 k-points) on 4 vCPUs (AMD EPYC), summing to 83 s.", "Together these used 2.9 vCPU-hours.", "These runs were for 5 cuts of its faces together."]}}